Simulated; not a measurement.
{"formula": "VP2H8Br6", "space_group": "I4/m", "property": "Bader charges", "method": {"name": "r²SCAN+rVV10, with Bader's analysis of the density", "program": "our DFT code", "known_error": "In our tests on over 100 crystals, our DFT code's and VASP's mean charges of an element differed by 0.01 e in the median, and by about 0.3 e at most, in perchlorates, where our DFT code's match a calculation with all the electrons."}, "notes": ["Sites are numbered by element in the order of the structure's list, and are given only where an element's atoms differ by 0.05 e or more.", "A Bader charge is not an oxidation state: in a salt it's usually smaller, and in an alloy it also counts how the atoms share the space.", "Our own script averages the atoms' charges, and gives any maximum of the density on a bond between two like atoms of a non-metal or metalloid to those atoms.", "The remaining notes are on the crystal's structure and ground state.", "Without a U, the gap in r²SCAN+rVV10 of a compound with moments on an open d shell can be several times too narrow.", "r²SCAN+rVV10 can choose the wrong magnetic order, or give one to a crystal that really has none."], "caution": "The crystal's structure or ground state is in some doubt; see the notes after the results.", "values": {"mean_charges_e": {"V": 1.74, "P": 2.6, "H": -0.47, "Br": -0.53}, "charges_of_unlike_sites_e": {"Br1": -0.47, "Br2": -0.57}, "mean_basin_volumes_Å3": {"V": 9.4, "P": 8.5, "H": 8.1, "Br": 34.2}}, "structure": {"cell": {"a": 7.821, "c": 9.716}, "sites": [["V", "2a", 0, 0, 0], ["P", "4d", 0, 0.5, 0.25], ["H", "16i", 0.095, 0.388, 0.3327], ["Br", "4e", 0, 0, 0.2476], ["Br", "8h", 0.1917, 0.2611, 0]], "relaxed_in": "r²SCAN+rVV10", "starting_structure": "a calculated one, made by putting other elements into a structure from the Materials Project or the Crystallography Open Database and relaxing it with the learned potential PET-OMat"}, "ground_state": {"method": "r²SCAN+rVV10", "program": "our DFT code", "energy_above_hull_meV_per_atom": 0, "magnetic_order": "ferromagnetic", "kind_of_order_is_decided_in_this_method": false}, "notes_on_the_results": {"notes": ["The remaining notes are on the crystal's structure and ground state.", "The magnetic order is undecided, since the lowest states are too close to rank with confidence. The spins lie 7.4 Å or more apart and hardly couple, so they would be paramagnetic at all but the lowest temperatures.", "The gap depends on the order: in r²SCAN+rVV10 and on the same k-points, another state, with opposed spins and no net moment, has a gap that is 0.07 eV wider."]}, "run_times": {"this_property": ["Our DFT code, r²SCAN+rVV10 single point with Bader charges (17 atoms, 128 k-points, spin-polarised): 34 s on 16 vCPUs (Intel Xeon)."]}}